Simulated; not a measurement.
{"formula": "Sr6Au5As", "space_group": "Immm", "property": "Mössbauer parameters", "of": {"nucleus": "197Au"}, "method": {"name": "r²SCAN", "program": "dft", "known_error": "Those of linear gold(I) were 11 to 38% too small, and those of square-planar gold(III) up to 1.9 mm/s off, most of all where the measured one is near zero."}, "notes": ["Spin–orbit coupling is left out, which can move the gradients at and beside Au. In our tests it moved some heavy elements' by next to nothing, and Bi's in Bi₂Se₃ by over half.", "The line was fitted to shifts from −1.47 to +2.45 mm/s, so one outside that range may be further off."], "caution": "Some of these results are doubtful; see the notes after them.", "structure": {"cell": {"a": 5.35, "b": 7.63, "c": 16.296}, "sites": [["Sr", "4g", 0, 0.2571, 0], ["Sr", "8l", 0, 0.2464, 0.3366], ["Au", "2b", 0, 0.5, 0.5], ["Au", "4i", 0, 0, 0.1657], ["Au", "4j", 0.5, 0, 0.3225], ["As", "2c", 0.5, 0.5, 0]], "relaxed_in": "r²SCAN", "starting_structure": "a guess, made by putting other elements into a known structure and scaling its cell"}, "values": {"sites": {"Au1": {"isomer_shift_mm_per_s": null, "quadrupole_splitting_mm_per_s": 1.46, "Vzz_1e21_V_per_m2": 13.3, "asymmetry": 0.44, "Vzz_axis": "along b"}, "Au2": {"isomer_shift_mm_per_s": null, "quadrupole_splitting_mm_per_s": 0.48, "Vzz_1e21_V_per_m2": 4.13, "asymmetry": 0.73, "Vzz_axis": "along a"}, "Au3": {"isomer_shift_mm_per_s": null, "quadrupole_splitting_mm_per_s": -0.67, "Vzz_1e21_V_per_m2": -6.28, "asymmetry": 0.07, "Vzz_axis": "along b"}}}, "ground_state": {"method": "r²SCAN", "program": "dft", "energy_above_hull_meV_per_atom": 63, "magnetic_order": "none"}, "notes_on_the_results": {"notes": ["The parameters are for atoms at rest. Velocities are for the γ ray of 77.3 keV. The splitting has the sign of eQVzz, for the ground level's tabulated quadrupole moment Q of +547 mb (Stone, IAEA, INDC(NDS)-0833, 2021). A site's number counts its element's sites in the structure's order.", "At Au1 the isomer shift comes out as +7.30 mm/s.", "At Au2 the isomer shift comes out as +6.58 mm/s.", "At Au2, a coarser mesh of k-points changes the quadrupole splitting by 0.07 mm/s.", "At Au3 the isomer shift comes out as +7.37 mm/s.", "At Au3, a coarser mesh of k-points changes the quadrupole splitting by 0.08 mm/s.", "By Löwdin's projections in the DFT code, Au1's d orbitals hold 9.72 electrons, and dxy + dx²−y² − (dxz + dyz)/2 − dz² is −0.02, with z along the axis of Vzz; Au2's d orbitals hold 9.71 electrons, and dxy + dx²−y² − (dxz + dyz)/2 − dz² is 0.00, with z along the axis of Vzz; Au3's d orbitals hold 9.72 electrons, and dxy + dx²−y² − (dxz + dyz)/2 − dz² is +0.01, with z along the axis of Vzz. These counts move charge from anions to cations, so they compare only between sites with like neighbours, and to about 0.03 electron. A positive imbalance makes Vzz more positive, but uneven p orbitals, which aren't counted, often outweigh it.", "The isomer shift is against a source in Pt, from the density at the nucleus by a straight line that is fitted to the measured shifts of 12 sites. It misses those by nearly a fifth of their range, so the shift isn't given as a value."]}, "run_times": {"this_property": ["r²SCAN single point with electric field gradients (12 atoms, 560 k-points): 2.3 min on 4 vCPUs (Intel Xeon).", "r²SCAN single point with electric field gradients on a coarser k-mesh as a check (12 atoms, 243 k-points): 46 s on 4 vCPUs (Intel Xeon).", "r²SCAN single point (12 atoms, 243 k-points): 49 s on 4 vCPUs (AMD EPYC).", "Together these used 15 vCPU-minutes."]}}